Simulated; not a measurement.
{"formula": "Ti", "space_group": "P6_3/mmc", "property": "dilute substitutional solute", "of": {"solute": "Hf"}, "method": {"name": "r²SCAN supercell, relaxed in a fixed cell and corrected for its strain", "program": "dft", "known_error": "In pure non-magnetic metals, plain r²SCAN missed 22 measured heats of solution by 0.13 eV on average and up to 0.5, 32 changes of volume by 0.6 Å³ and up to 3.8, with transition metals' the worst, and 18 bindings with a vacancy by 0.07 eV and up to 0.2, and all three heats at saturation were 0.3 to 0.7 eV too high."}, "notes": ["One atom of Hf took the place of one of Ti in a supercell of 48 atoms that repeats every 9.3 Å, and the atoms were relaxed in the fixed cell.", "No site between the atoms was calculated. Each relaxation kept its starting symmetry, so a lower form with less would have been missed. Zero-point motion and the entropy of vibrations are left out.", "The remaining notes are on the crystal's structure and ground state.", "A real form can lie above another if it is made at high pressure or temperature. DFT can also misrank two forms, as r²SCAN puts rutile above anatase, and hcp Co above bcc."], "caution": "Some of these results are doubtful; see the notes after them.", "values": {"replaces": "Ti", "heat_of_solution_from_its_element_eV": 0.15, "heat_of_solution_at_saturation_eV": 0.2, "change_of_volume_Å3_per_solute_atom": 5.2, "strongest_binding_with_a_neighbouring_vacancy_eV": 0.09}, "structure": {"cell": {"a": 2.936, "c": 4.638}, "sites": [["Ti", "2c", "1/3", "2/3", 0.25]], "relaxed_in": "r²SCAN", "starting_structure": "a measured one from the Crystallography Open Database"}, "ground_state": {"method": "r²SCAN", "program": "dft", "energy_above_hull_meV_per_atom": 22, "magnetic_order": "none"}, "notes_on_the_results": {"notes": ["Its heat of solution is 0.15 eV, counted from hcp Hf (space group P6_3/mmc). At saturation the heat is 0.20 eV, with a chemical potential, counted from the element at 0 K, of −0.05 eV for Hf, in equilibrium with solid HfTi₂ from OQMD. That heat depends on how stable solid HfTi₂ really is, for which only a predicted structure was used. The higher that is, the less dissolves.", "Relaxing moves the nearest atoms: 12 Ti by 0.04 Å outwards on average. By the cell's stress and the host's bulk modulus, each atom of Hf would swell the crystal by 5.2 Å³, or 30% of a mean atom's volume. No moment was put on the solute.", "Its binding energy with a vacancy of Ti at 2.87 Å is 0.09 eV, so they attract. There the Hf moves 0.16 Å towards the empty site. With other neighbours it is 0.06 eV for Ti at 2.94 Å. Each is counted from the solute and the vacancy in cells of their own, with every cell corrected for its strain.", "With the vacancy, the cell has a net moment of 0.5 μB, which the real crystal may lack, and the binding energy is that of this magnetic state.", "The remaining notes are on the crystal's structure and ground state.", "The crystal lies 22 meV per atom above another structure of this formula, one from the Materials Project in space group P6/mmm."]}, "run_times": {"this_property": ["Choice of a supercell: 3 s on 16 vCPUs (AMD EPYC).", "r²SCAN single point, 3 runs (2 atoms, 6,048 k-points): 6 to 9 s each on 4 vCPUs (AMD EPYC), summing to 24 s.", "r²SCAN single point, 6 runs: from 75 s (48 atoms, 3×3×3 k-mesh, spin-polarised) to 7.5 min (47 atoms, 252 k-points, spin-polarised) on 16 vCPUs, summing to 20 min.", "r²SCAN single point, 2 runs (47 atoms, 252 k-points, spin-polarised): 8.2 to 12 min each on 32 vCPUs (AMD EPYC).", "r²SCAN relaxation in a fixed cell, 11 runs (3×3×3 k-mesh): from 34 s (48 atoms, 4 steps) to 5.0 min (47 atoms, spin-polarised, 5 steps) on 16 vCPUs (AMD EPYC), summing to 19 min.", "Together these used 21 vCPU-hours.", "Its runs, timed or not, include those on the perfect crystal, but not any shared ones behind its elements' energies and its competing phases."]}}